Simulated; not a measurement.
{"formula": "Ba4Ir3Ag", "space_group": "Pm", "property": "Bader charges", "method": {"name": "r²SCAN, with Bader's analysis of the density", "program": "our DFT code", "known_error": "In our tests on over 100 crystals, our DFT code's and VASP's mean charges of an element differed by 0.01 e in the median, and by about 0.3 e at most, in perchlorates, where our DFT code's match a calculation with all the electrons."}, "notes": ["Sites are numbered by element in the order of the structure's list, and are given only where an element's atoms differ by 0.05 e or more.", "A Bader charge is not an oxidation state: in a salt it's usually smaller, and in an alloy it also counts how the atoms share the space.", "Our own script averages the atoms' charges, and gives any maximum of the density on a bond between two like atoms of a non-metal or metalloid to those atoms.", "Electrons between the atoms, as in an electride, count as an atom's unless the density has a maximum there.", "The values leave out spin–orbit coupling."], "values": {"mean_charges_e": {"Ba": 1.15, "Ir": -1.29, "Ag": -0.75}, "charges_of_unlike_sites_e": {"Ir1": -1.55, "Ir2": -1.14, "Ir3": -1.18}, "mean_basin_volumes_Å3": {"Ba": 29.4, "Ir": 33.4, "Ag": 29.6}}, "structure": {"cell": {"a": 6.15, "b": 4.589, "c": 8.775, "beta": 92.75}, "sites": [["Ba", "1a", 0, 0, 0], ["Ba", "1a", 0.3122, 0, 0.5056], ["Ba", "1b", 0.509, 0.5, 0.8746], ["Ba", "1b", 0.7853, 0.5, 0.3487], ["Ir", "1a", 0.5165, 0, 0.1418], ["Ir", "1a", 0.853, 0, 0.6543], ["Ir", "1b", 0.9644, 0.5, 0.696], ["Ag", "1b", 0.2885, 0.5, 0.2119]], "relaxed_in": "r²SCAN", "starting_structure": "a calculated one from the Open Quantum Materials Database"}, "ground_state": {"method": "r²SCAN", "program": "our DFT code", "energy_above_hull_meV_per_atom": 94, "magnetic_order": "none"}, "run_times": {"this_property": ["Our DFT code, r²SCAN single point with Bader charges (8 atoms, 360 k-points): 26 s on 16 vCPUs (Intel Xeon)."]}}